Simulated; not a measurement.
{"formula": "TlLaCdSe3", "space_group": "Cmcm", "property": "orbital make-up of the electronic states", "method": {"name": "r²SCAN+rVV10, with Löwdin's projections of the states", "program": "our DFT code", "known_error": "In our tests on 61 crystals, our DFT code and VASP agreed within 0.05 eV on a centre and 1 point on a share nine times in ten, but another choice of orbitals often changes a share by 10 to 60% of itself, and typically moves a centre by 0.1 eV, or by 0.3 for an early metal's d and 0.7 for a metal's p."}, "notes": ["Our DFT code projects the states on free atoms' orbitals, made orthogonal by Löwdin's method, and our own script averages over energy, so counts and shares are approximate.", "A shell's centre is the mean energy of the middle 80% of its filled states, over all its element's atoms, and its marks are the means around their 10% and 90% points. Its count includes its share of the bonds, so a formally empty shell has one too.", "In our tests against measurement (in arXiv:1505.05245 and arXiv:2007.11150), r²SCAN put the d states of Zn and Cd 1.6 to 3.2 eV too high.", "Energies are from the valence-band top, and states are counted down to −12 eV, or −17 for Tl 6s, Tl 6p, La 5d, Cd 4d and Se 4p. A shell may have gaps between its marks, so its centre is a mean and needn't be a level. Weight in a distant band can pull a mark far out, and the centre too.", "The shares of the highest filled and the lowest empty state are means over any states that are degenerate with them. Those within 0.3 eV can differ, since a flatter band nearby can outweigh that state.", "The rest of the states lies in shells that aren't named, such as most elements' outer s, or in no orbital, as between the atoms. At the lowest empty state it is so large that the named shells are a poor description. Most metals' empty p shells aren't projected on, so their neighbours' counts and shares take in part of that weight.", "The d shell of La is wide enough to take in part of the neighbours' states, so its weight in the filled states can be too high.", "The f shell of La is empty in the free atom, so its count is mixed in from other states, and its weight in the filled states depends much on the projection.", "r²SCAN puts the empty f levels of La too low, so their share of the lowest empty states can be too high.", "These states are calculated without spin–orbit coupling, which would split Se 4p and Tl 6p.", "The remaining notes are on the crystal's structure and ground state.", "The gap in r²SCAN+rVV10 is typically 20 to 30% too narrow, by our tests.", "With spin–orbit coupling a gap in r²SCAN+rVV10 is usually too narrow, so it needn't be nearer the real one than the gap without."], "structure": {"cell": {"a": 4.387, "b": 14.115, "c": 11.514}, "sites": [["Tl", "4c", 0, 0.2497, 0.25], ["La", "4a", 0, 0, 0], ["Cd", "4c", 0, 0.5384, 0.25], ["Se", "4c", 0, 0.9256, 0.25], ["Se", "8f", 0, 0.3618, 0.5597]], "relaxed_in": "r²SCAN+rVV10", "starting_structure": "a calculated one from the Open Quantum Materials Database"}, "values": {"filled_shells": {"Tl 6s": {"electrons_per_atom": 1.9, "centre_eV": -4.25, "lower_mark_eV": -5.3, "upper_mark_eV": -0.9}, "Tl 6p": {"electrons_per_atom": 0.9, "centre_eV": null, "lower_mark_eV": null, "upper_mark_eV": -1.1}, "La 5d": {"electrons_per_atom": 1.8, "centre_eV": null, "lower_mark_eV": null, "upper_mark_eV": -1.0}, "La 4f": {"electrons_per_atom": 0.2, "centre_eV": -0.96, "lower_mark_eV": -3.3, "upper_mark_eV": -0.4}, "Cd 4d": {"electrons_per_atom": 10.0, "centre_eV": -8.19, "lower_mark_eV": -8.3, "upper_mark_eV": -8.1}, "Se 4p": {"electrons_per_atom": 4.7, "centre_eV": -1.65, "lower_mark_eV": -3.8, "upper_mark_eV": -0.5}}, "shares_within_0.3_eV_of_the_valence_band_top_percent": {"Se 4p": 79, "Tl 6s": 11, "La 4f": 4, "La 5d": 2, "Tl 6p": 1, "Cd 4d": 1, "the rest": 3}, "shares_within_0.3_eV_of_the_conduction_band_bottom_percent": {"Tl 6p": 37, "Se 4p": 15, "La 4f": 7, "La 5d": 6, "Tl 6s": 1, "the rest": 35}, "shares_of_the_highest_filled_state_percent": {"Se 4p": 80, "Tl 6s": 10, "La 4f": 5, "Cd 4d": 1, "La 5d": 1, "the rest": 2}, "shares_of_the_lowest_empty_state_percent": {"Tl 6p": 38, "Se 4p": 11, "La 4f": 7, "La 5d": 2, "Tl 6s": 1, "the rest": 40}}, "ground_state": {"method": "r²SCAN+rVV10", "program": "our DFT code", "energy_above_hull_meV_per_atom": 43, "magnetic_order": "none"}, "notes_on_the_results": {"notes": ["Part of Tl 6p lies far down, among the s bands, which pull its lower mark down to −12.1 eV, and can pull its centre too, which comes out at −3.79 eV, so neither is given as a value.", "Part of La 5d lies far down, among the s bands, which pull its lower mark down to −10.9 eV, and can pull its centre too, which comes out at −2.85 eV, so neither is given as a value."]}, "run_times": {"this_property": ["Our DFT code, r²SCAN+rVV10 single point with density of states (12 atoms, 108 k-points, 845-point k-mesh for the density of states): 28 s on 16 vCPUs (AMD EPYC)."]}}